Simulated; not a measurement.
{"formula": "Y6AsO12", "space_group": "R-3", "property": "surface energy and work function", "of": {"face": "(2 1 -3 1)", "termination": "O, with O at 0.28 Å and 2 O at 0.43 Å beneath it as cut"}, "method": {"name": "r²SCAN on a slab", "program": "dft", "known_error": "In our r²SCAN tests on four faces of Fe and Ni, work functions were 0.25 to 1.0 eV too low, and Fe's mean surface energy matched measurement; other magnets' are untested."}, "notes": ["The slab was started in the crystal's magnetic order, and no other was tried at the face.", "The surface stress is rough: in our test on one face of a metal, it went from 0.8 to 1.9 N/m with the mesh and the thickness.", "The cut breaks 12.0 Y–O (2.18 to 2.50 Å) and 2.4 As–O (1.88 Å) bonds per nm², for the two new faces together.", "The slab is bare and stoichiometric. A learned potential (PET-OMat) chose its cut and starting positions, from which r²SCAN relaxed it. A reconstruction may have been missed, and no other thickness was tried.", "The remaining notes are on the crystal's structure and ground state.", "r²SCAN can give a metal moments that are too large, or that the real one lacks, and can choose the wrong order."], "caution": "The crystal's structure or ground state is in some doubt; see the notes after the results.", "structure": {"cell": {"a": 9.659, "c": 9.238}, "sites": [["Y", "18f", 0.0516, 0.2609, 0.6517], ["As", "3a", 0, 0, 0], ["O", "18f", 0.0375, 0.2261, 0.4033], ["O", "18f", 0.0438, 0.1821, 0.8922]], "relaxed_in": "r²SCAN", "starting_structure": "a calculated one from the Alexandria database", "slab": {"atoms": 76, "thickness_A": 12.0, "surface_cell": {"a": 6.37, "b": 13.37, "gamma": 77.7}}}, "values": {"surface_energy_J_per_m2": 0.78, "work_function_eV": 5.88, "tensile_surface_stress_averaged_over_directions_N_per_m": 2.0, "outer_atoms_move_out_from_slab_middle_A": {"O": -0.24}}, "ground_state": {"method": "r²SCAN", "program": "dft", "energy_above_hull_meV_per_atom": 69, "magnetic_order": "ferromagnetic"}, "notes_on_the_results": {"notes": ["The slab has a gap of 0.16 eV, at whose middle the Fermi level is taken.", "The remaining notes are on the crystal's structure and ground state.", "The ground state's Fermi level lies about 0.1 eV below a gap of about 4.1 eV, with 1 hole between them for every 19 atoms. The crystal's carriers and moments are those of holes in its anions' p bands. A functional without exact exchange spreads such holes too far, and so can a hybrid on the same symmetric structure. A real crystal would probably trap them, on single anions or in bonds between two, and not be a magnetic metal."]}, "run_times": {"this_property": ["The learned potential PET-OMat, first guess at the structure, which DFT may not use (19 atoms): 7 s on 4 vCPUs (AMD EPYC).", "The learned potential PET-OMat, screening and relaxations of candidate slabs, 5 runs: from 8 s (at most 96 atoms) to 6.2 min (at most 96 atoms, 13 faces) on 16 vCPUs (AMD EPYC), summing to 12 min.", "r²SCAN relaxation in a fixed cell, 3 runs (spin-polarised, cell with vacuum): from 2.4 min (76 atoms, 18 k-points, 8 steps) to 15 min (114 atoms, 12 k-points, 18 steps) on 16 vCPUs (AMD EPYC), summing to 23 min.", "r²SCAN single point, 6 runs (spin-polarised): from 88 s (19 atoms, 945 k-points) to 7.5 min (114 atoms, 27 k-points, cell with vacuum) on 16 vCPUs, summing to 23 min.", "r²SCAN single point with band energies (76 atoms, 45 k-points, bands at 17 k-points, spin-polarised, cell with vacuum): 3.6 min on 16 vCPUs (AMD EPYC).", "Together these used 17 vCPU-hours.", "These runs were for 3 cuts of its faces together."]}}